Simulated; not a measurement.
{"formula": "Yb7Ni4InGe12", "space_group": "P4/m", "property": "optical response and colour of a metal", "method": {"name": "r²SCAN", "program": "dft", "known_error": "In our tests on 21 metals, its reflectance near 633 nm missed the measured one by 4 percentage points in the median, but by 19 to 28 in copper, TiN and AuAl₂, and in an earlier test by 38 in VN."}, "notes": ["The spectrum is that of independent particles, without local fields or spin–orbit coupling. The free electrons' damping isn't calculated, but taken as 0.1 eV. The transitions between bands are smeared by 0.1 eV, and their lifetimes, which would smooth peaks and dips, are left out.", "A reflectance is a flat surface's at normal incidence, and the colour is that of its mirror reflection in daylight. They and ε are means over polarisations. The film is free-standing and has that mean ε, and the sunlight is AM1.5G. The sphere is far smaller than the wavelength, and a value for a range is a mean over photon energy.", "These are the figures of the magnetic order that is given, and can change much with that order. The plasma energy and colour can be far off if the moments are false. Correlation, which makes the electrons of a narrow f band heavier, is left out, so the real plasma energies are probably lower. r²SCAN misplaces the f levels of Yb, so the transitions from or to them are unreliable.", "The lowest plasmon is taken as the first energy at which ε₁ rises through zero with an ε₂ under 2, or under 5 if that zero is sharp. The strongest peak of energy loss can lie far higher. Over 8 eV ε₁ often grazes zero, so the plasmon can be many eV wide, and another zero could have counted. Its energy hasn't been tested against measurement.", "The remaining notes are on the crystal's structure and ground state.", "r²SCAN binds trivalent Yb too weakly, by about 0.6 eV for each Yb atom beyond its usual error, and divalent YbCl₂ by 0.4, in our tests against measurement. It also puts Yb's filled 4f levels too high, which narrows the gap of a compound of divalent Yb or closes it."], "caution": "The crystal's structure or ground state is in some doubt; see the notes after the results.", "structure": {"cell": {"a": 10.333, "c": 4.189}, "sites": [["Yb", "1a", 0, 0, 0], ["Yb", "2f", 0, 0.5, 0.5], ["Yb", "4k", 0.3234, 0.3269, 0.5], ["Ni", "4j", 0.1152, 0.723, 0], ["In", "1c", 0.5, 0.5, 0], ["Ge", "4j", 0.1151, 0.288, 0], ["Ge", "4j", 0.2123, 0.5127, 0], ["Ge", "4k", 0.0596, 0.8052, 0.5]], "relaxed_in": "r²SCAN", "starting_structure": "a measured one from the Crystallography Open Database"}, "values": {"unscreened_plasma_energy_of_free_electrons_eV": 2.39, "least_unscreened_plasma_energy_over_polarisations_eV": 1.69, "polarisation_of_plasmon_and_onset": "along c", "lowest_plasmon_eV": 15.4, "interband_onset_eV": null, "reflectance_percent": {"450 nm": 52, "550 nm": 51, "633 nm": 52, "650 nm": 52}, "permittivity_at_633_nm": {"ε1": 3.8, "ε2": 21}, "interband_ε2": {"0.5 eV": 56, "0.75 eV": 36, "1 eV": 24, "1.25 eV": 26, "1.5 eV": 23, "2 eV": 21, "3 eV": 17, "5 eV": 9.0}, "colour_CIELAB": {"L*": 77, "a*": 0, "b*": -1, "C*": 1}, "sunlight_absorbed_by_an_opaque_piece_percent": 45, "daylight_through_a_10_nm_film_percent": 22, "width_of_hyperbolic_range_eV": 0.0, "absorption_of_a_small_sphere_in_water_um2_per_um3": {"400 to 700 nm": 13, "700 to 1350 nm": 5.4}, "mean_interband_ε2_from_800_to_2500_nm": 31}, "ground_state": {"method": "r²SCAN", "program": "dft", "energy_above_hull_meV_per_atom": 13, "magnetic_order": "ferromagnetic", "kind_of_order_is_decided_in_this_method": false}, "notes_on_the_results": {"notes": ["The DFT code found the electrons' ground state again for the spectrum, with its own PAW datasets, at the structure that an earlier build had relaxed. Its warning of lost_moment is only that some moments ended smaller than they began. We checked that they keep the ground state's order, and roughly its sizes. The spectrum's ε₁ includes, at each photon energy, the part from the empty bands above those that are summed, and from the atoms' cores where their datasets allow that.", "The free electrons' plasma energy is 2.39 eV (1.7 across c and 3.4 along c). The plasmon is given for light polarised along c, where the crystal conducts best. That polarisation's ε₁ first rises through zero at 1.51 eV, but with an ε₂ of 16 that is too damped to count as a plasmon. The lowest zero that is sharp, or has little loss, is the plasmon at 15.40 eV.", "For light polarised along c, the ε₂ of the transitions between bands is already over 1 at 0.3 eV, the lowest energy that is looked at, so no onset is given. A clear window, in which it stays under 1 just above the plasmon, is looked for only where the plasmon lies under 5 eV.", "At 633 nm, depending on the polarisation, it reflects 55% across c and 45% along c, a contrast of 9 points by the unrounded values.", "The absorption of a small sphere of it in water has no strong, clear peak between 0.5 and 5 eV, but rises to 59 μm² per μm³ by 5 eV. The sphere's plasmon needs ε₁ near −3.5 and a small ε₂.", "From 0.81 eV to 1.51 eV, ε₁ is negative for one polarisation and positive for another, and that is the widest of several such stretches. But to count as hyperbolic it has to be larger in size than ε₂ in both, and no such range is 0.05 eV wide. Within that stretch it comes nearest at 1.03 eV, where ε is 11 + 26i across c and −9.7 + 23i along c.", "The remaining notes are on the crystal's structure and ground state.", "The magnetic order is undecided, since the lowest states are too close to rank with confidence. DFT often gives a metal weak moments that the real one lacks, so this one's may not be real."]}, "run_times": {"this_property": ["r²SCAN single point with independent-particle optics (24 atoms, 192 k-points, 188 empty bands, k·p interpolation between 96 of the k-points, spin-polarised): 4.7 min on 16 vCPUs (Intel Xeon)."]}}